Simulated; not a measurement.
{"formula": "NaLaCu2F8", "space_group": "I422", "property": "a calculation that gave no result", "of": {"calculation": "magnetocrystalline anisotropy", "settings": {"functional": "r2SCAN", "self-consistent": false}}, "method": {"name": "magnetocrystalline anisotropy, for the crystal as relaxed in r²SCAN+U (U = 3 eV on Cu)", "program": "dft"}, "notes": ["The remaining notes are on the crystal's structure and ground state.", "In our tests on five chlorides and bromides, the gap in r²SCAN with a U was up to 1.5 eV too narrow. We have tested no fluoride, whose gap may be several eV too narrow.", "r²SCAN+U can choose the wrong magnetic order, or give one to a crystal that really has none."], "structure": {"cell": {"a": 5.492, "c": 10.569}, "sites": [["Na", "2a", 0, 0, 0], ["La", "2b", 0, 0, 0.5], ["Cu", "4d", 0, 0.5, 0.25], ["F", "16k", 0.175, 0.3235, 0.6255]], "relaxed_in": "r²SCAN+U (U = 3 eV on Cu)", "starting_structure": "a guess, made by putting other elements into another crystal's structure, and relaxing or resizing it with learned potentials"}, "ground_state": {"method": "r²SCAN+U", "program": "dft", "energy_above_hull_meV_per_atom": 17, "magnetic_order": "antiferromagnetic"}, "notes_on_the_results": {"notes": ["The anisotropy is not settled, since the spins' response to spin–orbit coupling could not be solved in second variation. Self-consistent runs, which don't need that response, weren't made."]}, "run_times": {"this_calculation": ["r²SCAN single point with force-theorem magnetic anisotropy, stopped by an error (24 atoms, 75 k-points, spin-polarised): 98 s on 16 vCPUs (Intel Xeon).", "r²SCAN single point (24 atoms, 75 k-points, spin-polarised): 95 s on 4 vCPUs (Intel Xeon).", "pymatgen, Ewald sums of magnetic dipoles: 1 s on 4 vCPUs (AMD EPYC).", "Together these used 33 vCPU-minutes."]}}